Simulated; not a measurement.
{"formula": "AuInTe2", "space_group": "I-42m", "property": "spin–orbit splittings at the band edges", "method": {"name": "r²SCAN with spin–orbit coupling", "program": "dft", "known_error": "In our tests on 11 semiconductors with no atom heavier than tellurium, r²SCAN's split-off energies were typically 5% under the measured ones (in Carrier and Wei, arXiv:cond-mat/0403409), while its gaps are usually too narrow, and its spin splittings have had only one test against measurement (Sakano et al., arXiv:1205.3005)."}, "notes": ["The bands, and so the gap, were made self-consistent with spin–orbit coupling, with no atom moved.", "Coordinates of k are in the reciprocal axes of the conventional cell.", "The remaining notes are on the crystal's structure and ground state.", "The gap in r²SCAN+rVV10 is typically 20 to 30% too narrow, by our tests."], "values": {"r²SCAN_gap_without_the_coupling_eV": 1.42, "r²SCAN_gap_with_the_coupling_eV": 1.35, "valence_top_at": "near k = (0.23, 0.23, 0)", "conduction_bottom_at": "near k = (0.02, 0.01, 0)", "valence_spin_splitting_meV": 20, "conduction_spin_splitting_meV": 25, "conduction_spin_splitting_coefficient_α_eV_Å": 0.54}, "structure": {"cell": {"a": 6.231, "c": 13.747}, "sites": [["Au", "4e", 0, 0, 0.1033], ["In", "4d", 0, 0.5, 0.25], ["Te", "8i", 0.2084, 0.2084, 0.3784]], "relaxed_in": "r²SCAN+rVV10", "starting_structure": "a calculated one from the Open Quantum Materials Database"}, "ground_state": {"method": "r²SCAN+rVV10", "program": "dft", "energy_above_hull_meV_per_atom": 8, "magnetic_order": "none"}, "notes_on_the_results": {"notes": ["Without the coupling, neither edge is a threefold level that lies clear of the other bands, so no split-off energy is given.", "Spins at the valence edge: the band's two branches lie 20 meV apart. The edge is a valley away from the k-points at which time reversal makes them meet, so it has no linear coefficient. Of such points the band comes nearest to the edge at Γ, 6.2 meV lower, near which its branches part by 2αk, with α of 0.05 eV Å across [0 0 1] and next to nothing along it.", "Spins at the conduction edge: the band's two branches lie 25 meV apart. The edge lies 0.023 Å⁻¹ from Γ, where time reversal makes them meet, and 4.4 meV lower than the band there. Near Γ they part by 2αk, with a linear coefficient α of 0.54 eV Å across [0 0 1] and next to nothing along it. The spins turn the opposite way to k as k goes round the point, in Dresselhaus's pattern. Their component along any one axis makes up at most 50% of their squared length, with each direction of k weighted by its splitting squared. Rashba's pattern makes up 0% of the spins' squared length, with the same weights."]}, "run_times": {"this_property": ["r²SCAN single point, 2 runs (8 atoms): 8 s (32 k-points) and 14 s (147 k-points) on 4 vCPUs (AMD EPYC).", "r²SCAN single point with band energies, 2 runs (8 atoms, 32 k-points): 12 s (bands at 10 k-points) and 18 s (bands at 40 k-points) on 4 vCPUs (AMD EPYC).", "r²SCAN+SOC single point with band energies (8 atoms, 32 k-points, with a search for the band edges over many further k-points): 33 s on 16 vCPUs (AMD EPYC).", "Together these used 12 vCPU-minutes."]}}